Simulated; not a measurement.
{"formula": "Cu2ZnGeSe4", "space_group": "I-42m", "property": "each d shell's own U and V, and the gap and moments with them", "method": {"name": "linear response for U and V, starting from the crystal as relaxed in r²SCAN", "program": "dft", "settings": {"element": "Cu"}, "run_in": "PBEsol+U+V", "as_run": ["Linear response in the DFT code, in PBEsol, gives this crystal no U. Cu has a full d shell, with every orbital at least 97% filled, and a full shell barely responds to a shift of its levels, so that a U from it would mean nothing."], "in_general": "U, the repulsion within a d shell, and V, that with the ligands' p shells, come from their occupations' response to shifted levels, self-consistently in PBEsol, on the ground state's structure and magnetic order. A U belongs to its functional and orbitals, here the 2+ ions'. Gaps missed measured ones by 0.7 eV on average. A 3d oxide's valence top can be falsely O p, as in LiCoO₂. The DFT code calculates the states, their responses and each U and V. Our own scripts take means, gaps and orbitals' shares from its outputs, and the middle of any V that it gives only as a range."}, "structure": {"cell": {"a": 5.58, "c": 11.187}, "sites": [["Cu", "4d", 0, 0.5, 0.25], ["Zn", "2a", 0, 0, 0], ["Ge", "2b", 0, 0, 0.5], ["Se", "8i", 0.2451, 0.2451, 0.3709]], "relaxed_in": "r²SCAN", "starting_structure": "a calculated one from the Materials Project"}, "values": {"mean_U_by_linear_response_in_eV": null, "mean_V_to_the_ligands_by_linear_response_in_eV": null, "band_gap_by_PBEsol+U+V_in_eV": null, "largest_moment_of_an_atom_by_PBEsol+U+V_in_μB": null, "d_share_of_the_valence-band_top_by_PBEsol+U+V_in_%": null}, "notes_on_the_results": {"notes": ["Linear response in the DFT code, in PBEsol, gives this crystal no U. Cu has a full d shell, with every orbital at least 97% filled, and a full shell barely responds to a shift of its levels, so that a U from it would mean nothing."]}, "run_times": {"this_calculation": ["PBEsol+U+V ground state (8 atoms, 3×3×3 k-mesh): 2 s on 16 vCPUs (AMD EPYC)."]}}